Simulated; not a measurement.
{"formula": "Ac3ZnFe2O9", "space_group": "P-3m1", "property": "electric field gradients and quadrupole couplings", "method": {"name": "r²SCAN+U (U = 2.5 eV on Fe)", "program": "dft", "known_error": "In our tests on 74 crystals, none a known magnet or with a U, 83 quadrupole couplings lay typically 10% from the measured ones, but small ones can be far off, and in four salts with nearly degenerate d orbitals Fe's Mössbauer splittings were mostly 1.6 to 3 times too large."}, "notes": ["The gradients are for atoms at rest. Vzz is the tensor's principal value of largest size. A coupling is the size of eQVzz/h, for the isotope's tabulated quadrupole moment Q (Stone, IAEA, INDC(NDS)-0833, 2021). A site's number counts its element's sites in the structure's order.", "We haven't compared a gradient at Ac1 and Ac2 with measurement, so the known error doesn't cover it.", "The gradients are those of the magnetic state, whose order, uneven filling of the orbitals or slight distortion can give a site a gradient or an asymmetry that the structure's symmetry forbids. Where it makes a site's atoms differ, the largest is given. An NQR line leaves out the hyperfine field of that order, which would split it.", "The values leave out spin–orbit coupling.", "The remaining notes are on the crystal's structure and ground state.", "r²SCAN+U can choose the wrong magnetic order, or give one to a crystal that really has none."], "caution": "Some of these results are doubtful; see the notes after them.", "values": {"sites": {"Zn": {"Vzz_1e21_V_per_m2": -0.19, "asymmetry": 0.0, "Vzz_axis": "along c", "isotope": "67Zn", "quadrupole_coupling_size_MHz": 0.554, "highest_NQR_line_MHz": 0.166}, "Fe": {"Vzz_1e21_V_per_m2": 0.25, "asymmetry": 0.0}, "Ac1": {"Vzz_1e21_V_per_m2": -2.29, "asymmetry": 0.0}, "Ac2": {"Vzz_1e21_V_per_m2": 1.35, "asymmetry": 0.0}, "O1": {"Vzz_1e21_V_per_m2": 5.93, "asymmetry": 0.01, "isotope": "17O", "quadrupole_coupling_size_MHz": 3.67, "highest_NQR_line_MHz": 1.1}, "O2": {"Vzz_1e21_V_per_m2": 5.37, "asymmetry": 0.01, "isotope": "17O", "quadrupole_coupling_size_MHz": 3.32, "highest_NQR_line_MHz": 0.997}}}, "structure": {"cell": {"a": 5.613, "c": 6.88}, "sites": [["Zn", "1a", 0, 0, 0], ["Fe", "2d", "1/3", "2/3", 0.3315], ["Ac", "1b", 0, 0, 0.5], ["Ac", "2d", "1/3", "2/3", 0.8377], ["O", "3f", 0.5, 0, 0.5], ["O", "6i", 0.1698, 0.8302, 0.1714]], "relaxed_in": "r²SCAN+U (U = 2.5 eV on Fe)", "starting_structure": "a calculated one from the Alexandria database"}, "ground_state": {"method": "r²SCAN+U", "program": "dft", "energy_above_hull_meV_per_atom": 12, "magnetic_order": "ferromagnetic"}, "notes_on_the_results": {"notes": ["At Zn, a coarser mesh of k-points changes the gradient by 8%.", "At Fe, Ac1, Ac2, O1 and O2, a coarser mesh of k-points may change the gradient by up to a quarter, or by 0.04 × 10²¹ V/m² where it is small.", "The remaining notes are on the crystal's structure and ground state.", "The Fe ions lie on a symmetry axis and, by a rough count from the net moment, may have their d level partly filled, and no run started from a Jahn–Teller distortion that alternates from ion to ion. So r²SCAN+U could have missed a gap that needs such a distortion, or an order of the orbitals or charges.", "The electrons with a U may settle in several states, and this is the lowest that a search found in this cell.", "The ground state's Fermi level lies about 0.7 eV below a gap of about 0.7 eV, with 1 hole between them for every 15 atoms.", "The crystal comes out as a metal with its U, which suits insulators: a U favours moments, and an order of charges or orbitals that would open a gap can be missed."]}, "run_times": {"this_property": ["r²SCAN+U single point with electric field gradients, 2 runs (15 atoms, spin-polarised): 43 s (525 k-points) and 47 s (1,152 k-points) on 16 vCPUs."]}}